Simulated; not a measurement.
{"formula": "Na2UO4", "space_group": "Pbam", "property": "refractive index and optical absorption", "method": {"name": "r²SCAN with spin–orbit coupling, by independent particles, with the shift that would give HSE06's gap without the coupling, and without excitons, local fields or phonons", "program": "dft", "known_error": "In our tests it missed 15 measured gaps of compounds of Tl, Pb or Bi by 0.4 eV on average, mostly too low, and eight refractive indices were 4% too high."}, "notes": ["Each transition is smeared by 0.1 eV, which limits how well an onset is placed.", "The remaining notes are on the crystal's structure and ground state.", "Where empty 5f levels set the gap, that in r²SCAN can be far narrower than a hybrid functional's, and we haven't tested it against measurement.", "With spin–orbit coupling a gap in r²SCAN is usually too narrow, so it needn't be nearer the real one than the gap without."], "caution": "Some of these results are doubtful; see the notes after them.", "structure": {"cell": {"a": 5.686, "b": 9.694, "c": 3.51}, "sites": [["Na", "4g", 0.0582, 0.3158, 0], ["U", "2b", 0, 0, 0.5], ["O", "4g", 0.211, 0.0543, 0], ["O", "4h", 0.1459, 0.8216, 0.5]], "relaxed_in": "r²SCAN", "starting_structure": "a calculated one from the Materials Project"}, "values": {"refractive_index_at_long_wavelengths": 1.88, "electronic_permittivity": 3.52, "refractive_index_at_589_nm": 1.92, "refractive_index_at_589_nm_by_polarisation": {"along a": 1.8, "along b": 1.93, "along c": 2.03}, "birefringence_at_long_wavelengths": 0.201, "birefringence_at_589_nm": 0.229, "abbe_number": 27, "onset_of_direct_absorption_at_1_per_μm_eV": 3.68, "onset_above_band_gap_eV": 0.11, "onset_of_direct_absorption_at_10_per_μm_eV": 4.52, "direct_absorption_at_589_nm_per_μm": 0, "efficiency_of_an_ideal_solar_cell_0.5_μm_thick_by_direct_absorption_percent": 0.6}, "ground_state": {"method": "r²SCAN", "program": "dft", "energy_above_hull_meV_per_atom": 0, "magnetic_order": "none"}, "notes_on_the_results": {"notes": ["Every transition is moved up by 1.72 eV, which without the coupling would make the least direct gap 3.87 eV, as in HSE06. The coupling narrows r²SCAN's least direct gap by 0.27 eV, to 1.88 eV, which the shift makes 3.61 eV. It narrows r²SCAN's band gap by 0.26 eV, and the same change turns the 3.84 eV in HSE06 into 3.58 eV.", "Some polarisation reaches 1 per μm at 3.65 eV, and at 3.77 eV all of them do, a spread of 0.12 eV. By axis, it is first reached at 3.68 eV along a, 3.65 eV along b and 3.77 eV along c.", "Up to 11 eV, the mean ε₂, smoothed, has peaks of 1.9 at 5.4 eV, 2.7 at 6.5 eV and 4.4 at 9.8 eV.", "Without the coupling, by the same functional and shift, absorption would reach 1 per μm at 3.95 eV, which is 0.11 eV above its band gap of 3.84 eV; the spread between polarisations would be 0.13 eV; the index at 589 nm would be 1.93; the Abbe number would be 28.1; a film's efficiency would be 0.1%.", "With an empty 5f shell, the real absorption can begin far under HSE06's gap. UO₃'s begins about 1 eV under it (Wei et al., Chem. Sci. 16, 6744, 2025), and uranyl salts absorb from 2.5 eV (Skrodzki et al., Sci. Rep. 8, 11629, 2018), though our HSE06 gives UO₂F₂ a gap of 5.0 eV. r²SCAN misplaces the f levels of uranium, so the transitions from or to them are unreliable."]}, "run_times": {"this_property": ["r²SCAN single point (14 atoms, 48 k-points): 8 s on 4 vCPUs (AMD EPYC).", "HSE06 single point with band energies (14 atoms, 48 k-points, bands at 1 k-point): 40 s on 16 vCPUs (Intel Xeon 6975P-C).", "r²SCAN+SOC single point with band energies (14 atoms, 48 k-points, with a search for the band edges over many further k-points): 71 s on 16 vCPUs (AMD EPYC).", "r²SCAN+SOC single point with independent-particle optics (14 atoms, 72 k-points, 4,608-point k-mesh for the optics, 134 empty bands): 25 min on 32 vCPUs (AMD EPYC).", "r²SCAN single point with independent-particle optics (14 atoms, 72 k-points, 4,608-point k-mesh for the optics, 67 empty bands): 3.5 min on 16 vCPUs (AMD EPYC).", "r²SCAN single point with independent-particle optics (14 atoms, 108 k-points, 67 empty bands): 4.4 min on 4 vCPUs (AMD EPYC).", "Together these used 15 vCPU-hours."]}}